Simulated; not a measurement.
{"material": "monolayer WS₂ on Ti₃C₂Cl₂", "family": "contacts to monolayer semiconductors", "design": {"channel": "WS2", "contact": "Ti3C2Cl2", "face": null}, "system": "monolayer WS₂ on Ti₃C₂Cl₂", "channel": "WS₂", "contact": "Ti₃C₂Cl₂", "contact_structure": "chlorine-ended MXene", "contact_face": "(0001)", "method": "One unstrained sheet on a slab of the contact, relaxed in r²SCAN+rVV10 by our DFT code, with 0.1 eV of Gaussian smearing, from a structure that the learned potential PET-MAD had chosen and relaxed. The free sheet's HSE06 band edges, with spin–orbit shifts from r²SCAN in VASP, are placed by the electrostatic potential at the sheet's innermost atoms. The values are the cells' weighted mean.", "check_against_measurements": {"summary": "Against published spectra of 18 monolayers on clean conductors (such as those of Bruix et al.), hole barriers were 0.20 eV off (root mean square, and 0.64 at worst), and the change from one channel to another 0.13 eV off, while three monolayer transistors' electron barriers (Xing et al. and Liu et al.) were 0.16 to 0.63 eV under the calculated ones. The change from one contact to another is much less sure: in those spectra it was 0.23 eV off, no better than predicting no change (0.20), and in devices, mostly of thicker flakes that were calculated as one sheet, it was 0.34 eV off against 0.42, a gain that rests on one laboratory's series, with only 5 of 14 large calculated changes measured at half their size or more. One more measured contact gave no result, as its relaxation didn't settle. A later comparison, with one spectrum each of MoSSe, WSSe, PtTe₂, phosphorene, arsenene and PbI₂ (such as that of Sakano et al.), was worse: their hole barriers were 0.38 eV off (0.73 for phosphorene), and a change of channel 0.41 eV, against 0.73 for predicting none. Beyond those, only the dichalcogenides of Mo and W, PtSe₂, InSe and GaSe were compared. The other properties, the metallic compounds and most of the other contacts weren't.", "properties": {"electron barrier": {"bar": "missed, with an error of 0.23 eV in a change of contact in spectra, against 0.20 for predicting no change, though it met the bar in devices and, over all the spectra, for a change of channel", "least_change_taken_as_resolved": "0.45 eV"}, "hole barrier": {"bar": "missed, with an error of 0.23 eV in a change of contact in spectra, against 0.20 for predicting no change, though it met the bar in devices and, over all the spectra, for a change of channel", "least_change_taken_as_resolved": "0.45 eV"}}, "failed": {"a barrier's change between two contacts, against spectra": "an error in a change of 0.23 eV, against a bar of 0.40 and 0.20 for predicting no change, though it beat that against devices"}}, "limits": "This is an ideal, clean and static contact to an undoped sheet, unlike a metal that is evaporated straight onto one. The free sheet's edges are moved rigidly, which leaves out the contact's screening of the gap and the mixing of their states. Barriers read from transistors can be far lower. Only pure Fe, Co and Ni have spin, and no charge density wave is looked for. The sheet can shift one thin slab's work function by up to about 0.3 eV.", "definitions": "The electron barrier is the sheet's conduction edge less the Fermi level, and the hole barrier the Fermi level less its valence edge. The spacing is between the two facing planes of atoms. The work of separation parts the two without letting either relax.", "free_sheet": {"structure": "2H", "lattice_A": [3.17, 3.17], "ionisation_energy_eV": 5.89, "electron_affinity_eV": 3.823}, "values": {"electron_barrier_eV": 0.835, "hole_barrier_eV": 1.231, "work_function_of_slab_underside_eV": 4.532, "vacuum_level_change_on_adding_sheet_eV": 0.136, "rigid_work_of_separation_J_per_m2": 0.305, "spacing_between_outer_planes_A": 3.202}, "cells": [{"contact_thickness": "1 layer", "contact_strains": [-0.0011, -0.0011], "area_A2": 8.7, "weight": 1, "values": {"electron_barrier_eV": 0.835, "hole_barrier_eV": 1.231, "work_function_of_slab_underside_eV": 4.532, "vacuum_level_change_on_adding_sheet_eV": 0.136, "rigid_work_of_separation_J_per_m2": 0.305, "spacing_between_outer_planes_A": 3.202}, "largest_force_eV_per_A": 0.002, "structure_from_learned_potential": {"cell_A": [[3.17, 0.0, 0.0], [-1.585, 2.745, 0.0], [0.0, 0.0, 28.393]], "symbols": ["W", "S", "S", "Cl", "Ti", "C", "Ti", "C", "Ti", "Cl"], "positions_A": [[-0.002, 1.817, 19.831], [-0.002, 3.648, 21.393], [-0.001, 3.647, 18.27], [-0.002, -0.002, 15.034], [-0.0, 1.83, 13.333], [1.584, 0.914, 12.291], [-0.001, 0.001, 11.018], [0.0, 1.83, 9.744], [1.585, 0.915, 8.7], [0.0, 0.0, 7.0]]}, "structure_after_dft": {"cell_A": [[3.17, 0.0, 0.0], [-1.585, 2.745, 0.0], [0.0, 0.0, 28.393]], "symbols": ["W", "S", "S", "Cl", "Ti", "C", "Ti", "C", "Ti", "Cl"], "positions_A": [[-0.0, 1.82, 19.789], [-0.0, 3.65, 21.351], [-0.0, 3.65, 18.226], [0.0, -0.0, 15.025], [0.0, 1.83, 13.325], [1.585, 0.915, 12.302], [-0.0, -0.0, 11.035], [0.0, 1.83, 9.766], [1.585, 0.915, 8.744], [0.0, 0.0, 7.043]]}}], "run_times": ["starting structure from the learned potential PET-MAD (10 atoms): 25 s on 16 vCPUs (AMD EPYC).", "r²SCAN+rVV10 relaxation in our DFT code (10 atoms): 24 s on 16 vCPUs (AMD EPYC).", "r²SCAN+rVV10 single point in our DFT code (10 atoms): 33 s on 16 vCPUs (Intel Xeon).", "r²SCAN+rVV10 single points on the whole and its two parts in our DFT code (10 atoms): 11 s on 16 vCPUs (AMD EPYC)."]}